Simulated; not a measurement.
{"formula": "Cu2ZnSiTeS3", "space_group": "Cm", "property": "point defect", "of": {"defect": "Zn vacancy"}, "method": {"name": "r²SCAN supercell at one k-point, searched from several starting structures in PBEsol, corrected for its size, and set against HSE06's band edges", "program": "VASP 6.6.1, with our DFT code for the band edges and the permittivity, and pydefect 0.10.1 for the correction"}, "notes": ["Charges from +2 to −2 were calculated, in a supercell of 48 atoms whose images lie 10.1 Å apart. There, at one mean-value k-point, away from Γ, VASP relaxed 24 defect structures with PBEsol, and then, with r²SCAN, the best at each charge that the defect held. A relaxation stops, often at its first step in the second functional, once it is predicted to gain under 4 meV more in the first or 8 meV in the second, and that gain is counted. One that runs out of steps may have up to 50 meV left. The size correction (after Kumagai and Oba) uses a static permittivity of 9.5 to 10.7 by axis.", "At a charge of 0 or above, the vacancy's holes can bond the anions around it in many ways. So further starting structures brought those anions together, or moved one towards the empty site. The most promising new structures, if any, were also relaxed in r²SCAN, and count where it finds them clearly lower. A still lower one isn't ruled out.", "The remaining notes are on the crystal's structure and ground state.", "r²SCAN puts Cu's and Ag's filled d levels too high, so such a compound's gap is typically 0.6 to 1.1 eV too narrow, and can close."], "caution": "Some of these results are doubtful; see the notes after them.", "values": {"host_band_gap_eV": 1.85, "stable_charges": [0, -1, -2], "transition_levels": [{"charges": "0/-1", "above_valence_band_eV": 0.12, "below_conduction_band_eV": 1.73, "kind": "probably a shallow acceptor"}, {"charges": "-1/-2", "above_valence_band_eV": 0.53, "below_conduction_band_eV": 1.31}], "formation_energy_with_fermi_level_at_valence_band_top_eV": {"0": 1.47, "-1": 1.59, "-2": 2.12}, "formation_energy_with_fermi_level_in_mid_gap_eV": 0.27, "growth_for_these_energies": {"favours_the_defect": "most", "chemical_potentials_from_elements_at_0_K_eV": {"Zn": -0.95}, "in_equilibrium_with": ["the phases into which the crystal would decompose, in its place", "solid Cu₄Si from our own calculations", "solid SiS₂ from the Materials Project", "solid ZnTe from the Materials Project", "solid Cu₃SiTe₄ from Alexandria", "solid Cu₂ZnSiS₄ from the Materials Project"]}, "unpaired_electrons": {"0": 0, "-1": 1, "-2": 0}}, "structure": {"cell": {"a": 7.723, "b": 7.565, "c": 6.612, "beta": 124.77}, "sites": [["Cu", "4b", 0, 0.2187, 0], ["Zn", "2a", 0.4912, 0, 0.46], ["Si", "2a", 0.9632, 0, 0.4617], ["Te", "2a", 0.3554, 0, 0.7403], ["S", "2a", 0.8618, 0, 0.7052], ["S", "4b", 0.3581, 0.2681, 0.2246]], "relaxed_in": "r²SCAN", "starting_structure": "a calculated one from the Open Quantum Materials Database"}, "ground_state": {"method": "r²SCAN", "program": "our DFT code", "energy_above_hull_meV_per_atom": 50, "magnetic_order": "none"}, "notes_on_the_results": {"notes": ["Aligned by the mean electrostatic potential, HSE06's valence-band top lies 0.56 eV below r²SCAN's, and its conduction-band bottom 0.11 eV above r²SCAN's, whose gap is 1.18 eV with the supercell's settings. These values leave out spin–orbit coupling, which hardly changes the ground state's gap. Unless it is said below, a deep level stays put while those edges move, so its depth changes by that edge's shift.", "At a charge of 0 and −1 the hole has a wide orbital made of the band's own states, so that hole's energy is counted from the valence-band top, and moves with it from r²SCAN to HSE06.", "At a charge of −2, its 3 nearest S (at first 2.35 to 2.40 Å away) move by under 0.05 Å on average, and its nearest Te (at first 2.60 Å away) moves about 0.3 Å inwards. At a charge of −1, with one unpaired electron, its 3 nearest S (at first 2.35 to 2.40 Å away) move by under 0.05 Å on average, and its nearest Te (at first 2.60 Å away) moves about 0.3 Å inwards. At a charge of 0, its 3 nearest S (at first 2.35 to 2.40 Å away) move by under 0.05 Å on average, and its nearest Te (at first 2.60 Å away) moves about 0.3 Å inwards.", "These energies put the crystal 50 meV per atom above its competing phases of other formulas, so it is taken as level with them, which narrows the chemical potentials' range or fixes them.", "The following capture's numbers are only for information, and aren't settled, since a carrier has a wide orbital, which so small a cell confines. At a charge of −1 the defect can capture an electron from the conduction-band bottom, which frees 1.31 eV. The atoms then move, by 0.8 amu^½ Å in mass-weighted distance, and give 0.07 eV to phonons, so the emission peaks at 1.25 eV. Of that relaxation, 0.05 eV is the correction for the cell's size, mostly for the ions' polarisation beyond it. The motion and its forces are only those within the cell. They relax too little within the cell for the phonons' energy to be told from noise, but by a classical estimate the band is 0.14 eV wide at half its height at 300 K. As it came, that energy is 35 meV, for a Huang–Rhys factor of 1.9, which is only for information. The two states' parabolas cross 5.8 eV up, which is the classical barrier to capture without light. Any error in HSE06's gap passes into these energies.", "With the Fermi level less than 0.79 eV below the conduction-band bottom its energy is below zero, so it would form until it had pushed the Fermi level back. No growth is in equilibrium with so unstable a crystal. Its own atoms' chemical potentials are on average 0.05 eV higher than those that are used, and one element's may be many times that, which would shift the formation energies, but not the levels.", "The level (0/−1) is probably shallow, since nearly all of its depth is the correction for the cell's size."], "on_the_method": {"known_error": "This sort of defect wasn't checked systematically, but donors' levels deeper than 0.1 eV were 0.4 eV from measured ones on average, and anion vacancies' 0.6 eV; formation energies were 0.5 eV off for Schottky and Frenkel pairs, nearly all in halides, and a like calculation of neutral oxygen vacancies was 0.8 eV off."}}, "run_times": {"this_property": ["Our DFT code, r²SCAN single point (8 atoms, 60 k-points): 8 s on 4 vCPUs (AMD EPYC).", "Our DFT code, HSE06 single point with band energies (8 atoms, 100 k-points, bands at 3 k-points): 75 s on 16 vCPUs (AMD EPYC).", "Our DFT code, r²SCAN single point with band energies (8 atoms, 128 k-points, bands at 4 k-points): 14 s on 4 vCPUs (AMD EPYC).", "Our DFT code, r²SCAN DFPT Γ-point phonons, permittivity and Born charges with their ground state (8 atoms, 128 k-points, further k-points of its own for the field's response): 55 s on 16 vCPUs (AMD EPYC).", "pydefect, finite-size charge corrections, 19 runs: 2 to 3 s each on 4 vCPUs, summing to 44 s.", "Its runs, timed or not, include those on the perfect crystal, and any on an element, but not those behind its hull of competing phases."]}}